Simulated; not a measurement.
{"formula": "CaY2Co4Ga2", "space_group": "C2/m", "property": "relaxed structure and formation energy", "method": {"name": "r²SCAN", "program": "dft", "known_error": "On magnetic metals in our tests, it missed measured formation enthalpies by 0.08 eV per atom and volumes by 2% on average. Its competing phases and elements may have used any of our builds. Put on one zero, their energies agreed within 0.13 meV per atom in nine of ten, but about one magnetic run in fifty ended in another state."}, "notes": ["A learned potential took the relaxation's first steps, and DFT finished it. No distortion of lower symmetry was looked for, except any that an order of spins or orbitals brings, so the crystal may be unstable against one.", "The hull is built from a list of measured and predicted phases of these elements, in the same method. Most of those were relaxed by a learned potential and then loosely by DFT, which in a few left the potential's cell as it was.", "In our tests the cohesive energies of 22 transition metals missed by 0.4 eV per atom on average, and a compound carries its elements' errors in proportion.", "The states at the Fermi level are averaged over about 0.1 eV.", "A label such as Co1 counts that element's sites, in the structure's order.", "Our list of phases has no other structure of this formula, so none was compared.", "r²SCAN puts the magnetic metals Cr, Fe and Co too low in energy beside many of their compounds, so one that has been made can seem unstable, most of all where that element is among its competing phases. In our tests, the formation energies of CoSb, Co₂P, Zr₂Co, HfCo₂, FeGe, FeSi and Cr₃Si lay about 0.1 to 0.2 eV per atom above measured ones, but those of Pt's alloys with Cr or Fe (CrPt₃, FePt, FePt₃ and Fe₃Pt) lay about as far below.", "r²SCAN can give a metal moments that are too large, or that the real one lacks, and can choose the wrong order."], "values": {"formation_energy_eV_per_atom": -0.278, "energy_above_hull_meV_per_atom": 82, "cohesive_energy_eV_per_atom": 4.16, "band_gap_eV": 0.0, "states_at_fermi_level_per_eV_per_atom": 0.33, "unenhanced_sommerfeld_coefficient_mJ_per_K2_per_mol_of_atoms": 0.79, "density_g_per_cm3": 5.91, "volume_Å3_per_atom": 18.51, "magnetic_order": "ferromagnetic", "kind_of_order_is_decided_in_this_method": true, "net_moment_μB_per_formula_unit": 5.21, "dimensions_of_bonding": 3, "is_polar": false, "nearest_neighbours_Å": {"Co–Co": 2.34, "Co–Ga": 2.42, "Ca–Co": 2.72, "Y–Co": 2.95}, "neighbours": {"Ca": "8 Co (2 at 2.72, 4 at 3.29 and 2 at 3.37 Å, the nearest two 180° apart), 2 Ga at 3.27 Å and 4 Y at 3.65 Å", "Y": "6 Co at 2.95 to 3.09 Å, 4 Ga (1 at 3.02, 1 at 3.07 and 2 at 3.29 Å), 3 Y (1 at 3.47 and 2 at 3.56 Å) and 2 Ca at 3.65 Å", "Co1": "2 Co at 2.34 and 2.51 Å, 2 Ga at 2.47 Å, 5 Y (2 at 2.95, 2 at 2.97 and 1 at 3.00 Å) and 1 Ca at 3.37 Å", "Co2": "3 Ga (2 at 2.42 and 1 at 2.45 Å), 3 Co (2 at 2.44 and 1 at 2.51 Å), 3 Ca (1 at 2.72 and 2 at 3.29 Å) and 1 Y at 3.09 Å", "Ga": "5 Co (2 at 2.42, 1 at 2.45 and 2 at 2.47 Å), 4 Y (1 at 3.02, 1 at 3.07 and 2 at 3.29 Å) and 1 Ca at 3.27 Å"}, "lowest_mixture_of_other_formulas": [{"formula": "YCo11", "space_group": "I4_1/amd", "share_of_atoms": 0.472, "formation_energy_eV_per_atom": -0.06, "structure_is_from": "our own calculations"}, {"formula": "YGa", "space_group": "Cmcm", "share_of_atoms": 0.357, "formation_energy_eV_per_atom": -0.764, "structure_is_from": "the Materials Project"}, {"formula": "Ca28Ga11", "space_group": "Imm2", "share_of_atoms": 0.155, "formation_energy_eV_per_atom": -0.362, "structure_is_from": "the Materials Project"}, {"formula": "Y3Co8", "space_group": "Im-3m", "share_of_atoms": 0.016, "formation_energy_eV_per_atom": -0.14, "structure_is_by_analogy": true}], "energy_above_that_mixture_meV_per_atom": 82}, "structure": {"cell": {"a": 10.225, "b": 4.177, "c": 8.063, "beta": 104.61}, "sites": [["Ca", "2a", 0, 0, 0], ["Y", "4i", 0.381, 0, 0.6204], ["Co", "4i", 0.0884, 0, 0.6248], ["Co", "4i", 0.2434, 0, 0.9201], ["Ga", "4i", 0.3115, 0, 0.2335]], "relaxed_in": "r²SCAN", "before_relaxation": {"source": "a calculated one from the Open Quantum Materials Database", "space_group": "C2/m", "cell": {"a": 10.171, "b": 4.105, "c": 8.006, "beta": 100.53}, "sites": [["Ca", "2a", 0, 0, 0], ["Y", "4i", 0.3768, 0, 0.6238], ["Co", "4i", 0.0843, 0, 0.6229], ["Co", "4i", 0.2506, 0, 0.9193], ["Ga", "4i", 0.3203, 0, 0.2301]]}}, "notes_on_the_results": {"notes": ["The formation energy is relative to fcc Ca, hcp Y (ferromagnetic in r²SCAN, unlike the real metal; the moments lower that metal by about 40 meV per Y atom), ferromagnetic fcc Co (lower in r²SCAN than its usual form) and α-Ga."]}, "run_times": {"relaxation_and_ground_state": ["The learned potential PET-OMat, first guess at the structure, which DFT may not use (9 atoms): 11 s on 4 vCPUs (AMD EPYC).", "r²SCAN single point, 2 runs (9 atoms): 11 s (200 k-points, light settings) and 15 s (60 k-points, spin-polarised) on 4 vCPUs (Intel Xeon).", "r²SCAN single point, 31 runs (spin-polarised): from 6 s (9 atoms, 200 k-points, light settings) to 62 s (36 atoms, 144 k-points) on 16 vCPUs, summing to 11 min.", "r²SCAN relaxation, 5 runs (spin-polarised): from 24 s (18 atoms, 120 k-points, 2 steps) to 2.5 min (36 atoms, 60 k-points, 6 steps) on 16 vCPUs, summing to 5.2 min.", "r²SCAN single point, 2 runs (spin-polarised, light settings): 3.4 min (9 atoms, 200 k-points) and 4.2 min (18 atoms, 120 k-points) on 16 vCPUs (Intel Xeon).", "r²SCAN single point with band energies (9 atoms, 576 k-points, bands at 369 k-points, spin-polarised): 38 s on 16 vCPUs (Intel Xeon).", "Together these used 6.5 vCPU-hours."]}}